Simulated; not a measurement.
{"formula": "BaPr2CuO5", "space_group": "P4/mbm", "property": "magnetic ground state among collinear orders", "method": {"name": "r²SCAN", "program": "our DFT code", "known_error": "On insulators without a U in our tests, it told rightly whether a magnet has a net moment or is an antiferromagnet in 124 of 135, missed measured ordered moments by 0.4 μB on average, and gave an order to 9 of 22 that really have none. Its competing phases and elements may have used one too. Put on one zero, their energies agreed within 0.13 meV per atom in nine of ten, but about one magnetic run in fifty ended in another state."}, "notes": ["The moments are spins alone, and a site's is that within a sphere whose radius is about 0.4 of its atom's shortest bond.", "A label such as O2 counts that element's sites, in the structure's order.", "Pr is calculated as trivalent, with its 4f electrons held in the core, so their moment and levels are left out. Its PAW file is pslibrary's, regenerated with an added f projector that was set by agreement with VASP.", "Pr's filled 4f level can really lie above the anions' bands, and narrow the gap greatly."], "caution": "Some of these results are doubtful; see the notes after them.", "structure": {"cell": {"a": 6.778, "c": 5.845}, "sites": [["Ba", "2a", 0, 0, 0], ["Pr", "4h", 0.1723, 0.6723, 0.5], ["Cu", "2d", 0, 0.5, 0], ["O", "2b", 0, 0, 0.5], ["O", "8k", 0.3616, 0.8616, 0.2396]], "relaxed_in": "r²SCAN", "starting_structure": "a calculated one from the Materials Project"}, "values": {"magnetic_order_without_4f_moments": "ferromagnetic", "kind_of_order_is_decided_in_this_method": false, "net_moment_without_4f_moments_μB_per_formula_unit": 1.0, "magnetisation_without_4f_moments_T": 0.087, "site_moments_without_4f_moments_μB": {"Cu": 0.61, "O2": 0.1}, "list_of_orders": [{"order": "spins opposed in all of the Cu–Cu pairs at 4.79 Å, all at 5.85 Å and none at 6.78 Å", "energy_meV_per_magnetic_atom": 0.0}, {"order": "parallel spins", "energy_meV_per_magnetic_atom": 0}, {"order": "spins opposed in half of the Cu–Cu pairs at 4.79 Å, none at 5.85 Å and half at 6.78 Å", "energy_meV_per_magnetic_atom": 0.5}, {"order": "spins opposed in half of the Cu–Cu pairs at 4.79 Å, all at 5.85 Å and all at 6.78 Å", "energy_meV_per_magnetic_atom": 0.6}]}, "ground_state": {"method": "r²SCAN", "program": "our DFT code", "energy_above_hull_meV_per_atom": 0}, "notes_on_the_results": {"notes": ["By their coarse meshes of k-points, the list's energies can be several meV off.", "The magnetic order is undecided, since the lowest states are too close to rank with confidence. One of them has opposed spins and no net moment, and the values are for another.", "This is the lowest state found from nine collinear starts. The list's distances and energies, per Cu, are from rougher runs with fewer k-points, on the structure relaxed from parallel spins. With the full k-points, and relaxed only where that promised a gain, the best other state lies within 0.1 meV per Cu of it. The gap depends on the order: in r²SCAN and on the same k-points, another state, with opposed spins and no net moment, has a gap that is 0.11 eV wider. The list leaves out further states, from +0.6 up.", "Without a U, the gap in r²SCAN of a compound with moments on an open d shell can be several times too narrow."]}}